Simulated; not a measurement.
{"material": "Fm-3m Co₂MnSi(111) on P6₃/mmc Tc(0001)", "family": "joints between two conductors", "design": {"substrate": "Tc", "film": "Co2MnSi", "fit": 1}, "method": "One abrupt interface between two stoichiometric slabs in vacuum, at 0 K, with the film strained to the substrate. Indices are on the axes of each space group's standard setting. Each crystal was relaxed beforehand in r²SCAN+rVV10 in VASP. The learned potential PET-MAD ranked its faces and endings, and with D3 chose the arrangement, and but for magnetic metals and some other magnets set the film's thinning and inner displacements and each slab's far face, which DFT holds as they are. r²SCAN+rVV10 in our DFT code (PAW, 480 eV, dipole correction) relaxed up to 6 Å on each side of the interface, and the same atoms of each slab alone, for up to three pairs of endings. The values are those of the pair with the highest work of separation less the cost of its two cuts, which is the potential's less what the bare slabs gain in DFT.", "check_against_measurements": {"summary": "The works were compared with published values for 30 pairs. The 6 pairs of solid elements, whose values rest on estimated surface energies, were 0.27 J/m² off (root mean square), but the 24 of a metal on a carbide, nitride or boride, mostly measured as liquid drops and then raised by 28% (the median by which the solid metals' calculated surface energies exceed their liquids' measured surface tensions), were 1.3 J/m² too high on average, and their differences hardly beat predicting none (1.15 against 1.26 J/m²). The work functions of 41 faces, nearly all of elements, were 0.31 eV off, and 0.11 eV too low on average. Works between other compounds, and the distance, are unchecked. About a fifth of the library was added after this comparison: most of its magnets, ordered alloys and semimetals, every crystal of over 24 atoms, and those with Pr, Nd or a noble gas.", "properties": {"work of separation": {"bar": "missed, with an error in a change of 1.18 J/m², against a bar of 0.45 and 1.44 for predicting no change", "least_change_taken_as_resolved": "1.45 J/m²"}, "contact potential": {"bar": "missed, with an error in a change of 0.41 eV, against a bar of 0.30 and 0.82 for predicting no change", "least_change_taken_as_resolved": "0.45 eV"}}}, "warnings": ["Nothing tests how far the two crystals would react in time, or whether this interface could be grown. Other faces, endings or oxygen contents can give very different values."], "substrate": {"formula": "Tc", "space_group": "P6_3/mmc", "lattice_lengths_A": [2.733, 2.733, 4.377], "face": "(0001)", "cells_in_the_ending": 1, "outer_planes_before_relaxing": "Tc, Tc at 2.2 Å", "bare_work_function_eV": 4.77}, "film": {"formula": "Co2MnSi", "space_group": "Fm-3m", "lattice_lengths_A": [5.573, 5.573, 5.573], "face": "(111)", "cells_in_the_ending": 1, "outer_planes_before_relaxing": "Si, Co at 0.8 Å, Mn at 1.6 Å, Co at 2.4 Å", "on_the_relaxed_bare_face": "each element's outermost atom lies at a depth of 0.0 Å for Si, 0.6 Å for Co and 1.2 Å for Mn", "note": "The lattice lengths are the unstrained crystal's, and the bare levels the strained film's.", "bare_work_function_eV": 5.37}, "fit": "4 cells of Co₂MnSi(111) on 9 of Tc(0001), with [1-10] along [11-20], in 58.2 Å² and 118 atoms; the film is strained by +4.0% and +4.0% in the plane and −4.5% along its normal", "values": {"work_of_separation_J_per_m2": 4.59, "shortest_distance_across_A": 2.31, "contact_potential_eV": 0.6}, "standard_errors": {}, "definitions": {"work_of_separation_J_per_m2": "The energy to part the interface into two relaxed slabs, with the film still strained.", "shortest_distance_across_A": "The shortest distance between an atom of the substrate and one of the film.", "contact_potential_eV": "The film's work function less the substrate's, on the bare faces that join."}, "search": ["the learned potential PET-MAD, with D3's dispersion, relaxed 48 placings of 3 pairs of endings, and has a work of separation of 4.53 J/m² for this one", "Tc ends, before relaxing and in one cell of its face, in Tc, Tc at 2.2 Å", "Co₂MnSi ends, before relaxing and in one cell of its face, in Si, Co at 0.8 Å, Mn at 1.6 Å, Co at 2.4 Å", "the potential has no spin, and was given Ni in place of Co", "in the search, ferromagnetic Co₂MnSi kept its bulk's structure throughout"], "other_endings": ["in the same DFT with Co₂MnSi ending in Co, Mn at 0.8 Å, Co at 1.6 Å, Si at 2.4 Å, which ranks 0.32 J/m² behind: contact potential −0.58 eV and work of separation 4.42 J/m², with a bare work function of 4.20 eV for Co₂MnSi and Co–Tc nearest across (its joined cell's furthest atom, of Tc, moved 0.65 Å)", "in the same DFT with Co₂MnSi ending in Mn, Co at 0.8 Å, Si at 1.6 Å, Co at 2.4 Å, which ranks 0.82 J/m² behind: contact potential −0.62 eV and work of separation 3.91 J/m², with a bare work function of 4.16 eV for Co₂MnSi and Mn–Tc nearest across (its joined cell's furthest atom, of Tc, moved 0.70 Å)"], "bonding": "shortest distance across 2.31 Å (Si–Tc, the film's atom first); contacts within 1.17 times their covalent radii and 0.7 Å of both atoms' shortest: Si–Tc 20.6 per nm² at 2.31–2.78 Å, Co–Tc 18.9 per nm² at 2.53–3.16 Å, Mn–Tc 3.4 per nm² at 2.92–3.10 Å", "structure": {"cell_A": [[8.2, 0.0, 0.0], [-4.1, 7.101, 0.0], [0.0, 0.0, 38.4]], "symbols": "Tc Tc Tc Tc Tc Tc Tc Tc Tc Tc Tc Tc Tc Tc Tc Tc Tc Tc Tc Tc Tc Tc Tc Tc Tc Tc Tc Tc Tc Tc Tc Tc Tc Tc Tc Tc Tc Tc Tc Tc Tc Tc Tc Tc Tc Tc Tc Tc Tc Tc Tc Tc Tc Tc Co Mn Co Si Co Mn Co Si Co Mn Co Si Co Mn Co Si Co Mn Co Si Co Mn Co Si Co Mn Co Si Co Mn Co Si Co Mn Co Si Co Mn Co Si Co Mn Co Si Co Mn Co Si Co Mn Co Si Co Mn Co Si Co Mn Co Si Co Mn Co Si", "substrate_atoms": 54, "positions_from_the_learned_potential_A": [[0.01, 1.58, 7.08], [1.37, 0.8, 9.17], [0.0, 1.58, 11.38], [1.36, 0.82, 13.54], [-0.0, 1.61, 15.8], [1.31, 0.72, 17.91], [-1.36, 3.95, 7.08], [0.01, 3.16, 9.17], [-1.37, 3.94, 11.38], [-0.0, 3.16, 13.5], [-1.34, 3.92, 15.79], [0.01, 3.15, 18.85], [-2.73, 6.32, 7.08], [-1.36, 5.53, 9.17], [-2.73, 6.31, 11.38], [-1.35, 5.51, 13.54], [-2.66, 6.35, 15.62], [-1.45, 5.49, 17.9], [2.74, 1.58, 7.08], [4.11, 0.8, 9.17], [2.73, 1.58, 11.38], [4.1, 0.79, 13.57], [2.75, 1.56, 15.88], [4.1, 0.78, 18.08], [1.37, 3.95, 7.08], [2.74, 3.16, 9.17], [1.37, 3.94, 11.38], [2.71, 3.14, 13.53], [1.34, 3.92, 15.78], [2.75, 3.23, 17.9], [0.01, 6.32, 7.08], [1.37, 5.53, 9.17], [0.0, 6.31, 11.38], [1.34, 5.5, 13.54], [-0.0, 6.32, 15.88], [1.45, 5.49, 17.9], [5.47, 1.58, 7.08], [6.84, 0.8, 9.17], [5.47, 1.58, 11.38], [6.84, 0.82, 13.54], [5.45, 1.56, 15.89], [6.9, 0.72, 17.91], [4.11, 3.95, 7.08], [5.47, 3.16, 9.17], [4.1, 3.94, 11.38], [5.5, 3.15, 13.54], [4.1, 3.84, 15.61], [5.45, 3.23, 17.9], [2.74, 6.32, 7.08], [4.11, 5.53, 9.17], [2.73, 6.31, 11.38], [4.1, 5.52, 13.54], [2.66, 6.35, 15.61], [4.1, 5.51, 17.51], [2.06, 1.97, 31.32], [4.11, 3.15, 30.56], [2.06, 4.34, 29.79], [2.06, 1.97, 29.02], [4.11, 3.15, 28.25], [2.06, 4.34, 27.48], [2.06, 1.97, 26.71], [4.11, 3.15, 25.94], [2.06, 4.34, 25.18], [2.06, 1.97, 24.41], [4.11, 3.15, 23.64], [2.06, 4.34, 22.87], [2.06, 1.97, 22.1], [4.11, 3.15, 21.33], [2.06, 4.34, 20.56], [2.06, 1.97, 19.8], [6.16, 1.97, 31.32], [0.01, 3.15, 30.56], [-2.04, 4.34, 29.79], [6.16, 1.97, 29.02], [0.01, 3.15, 28.25], [-2.04, 4.34, 27.48], [6.16, 1.97, 26.71], [0.01, 3.15, 25.94], [-2.04, 4.34, 25.18], [6.16, 1.97, 24.41], [0.01, 3.15, 23.64], [-2.04, 4.34, 22.87], [6.16, 1.97, 22.1], [0.01, 3.15, 21.33], [-2.04, 4.34, 20.56], [6.16, 1.97, 19.8], [0.01, 5.52, 31.32], [2.06, 6.7, 30.56], [4.11, 0.78, 29.79], [0.01, 5.52, 29.02], [2.06, 6.7, 28.25], [4.11, 0.78, 27.48], [0.01, 5.52, 26.71], [2.06, 6.7, 25.94], [4.11, 0.78, 25.18], [0.01, 5.52, 24.41], [2.06, 6.7, 23.64], [4.11, 0.78, 22.87], [0.01, 5.52, 22.1], [2.06, 6.7, 21.33], [4.11, 0.78, 20.56], [0.01, 5.52, 19.8], [4.11, 5.52, 31.32], [-2.04, 6.7, 30.56], [0.01, 0.78, 29.79], [4.11, 5.52, 29.02], [-2.04, 6.7, 28.25], [0.01, 0.78, 27.48], [4.11, 5.52, 26.71], [-2.04, 6.7, 25.94], [0.01, 0.78, 25.18], [4.11, 5.52, 24.41], [-2.04, 6.7, 23.64], [0.01, 0.78, 22.87], [4.11, 5.52, 22.1], [-2.04, 6.7, 21.33], [0.01, 0.78, 20.56], [4.11, 5.52, 19.8]], "relaxed_positions_A": [[0.01, 1.58, 7.08], [1.37, 0.8, 9.17], [0.0, 1.58, 11.38], [1.33, 0.8, 13.52], [-0.02, 1.62, 15.91], [1.35, 0.76, 17.87], [-1.36, 3.95, 7.08], [0.01, 3.16, 9.17], [-1.37, 3.94, 11.38], [-0.03, 3.16, 13.48], [-1.37, 3.92, 15.91], [0.12, 3.23, 18.24], [-2.73, 6.32, 7.08], [-1.36, 5.53, 9.17], [-2.73, 6.31, 11.38], [-1.39, 5.5, 13.53], [-2.73, 6.32, 15.74], [-1.4, 5.52, 17.87], [2.74, 1.58, 7.08], [4.11, 0.8, 9.17], [2.73, 1.58, 11.38], [4.1, 0.8, 13.51], [2.73, 1.56, 15.72], [4.04, 0.75, 17.9], [1.37, 3.95, 7.08], [2.74, 3.16, 9.17], [1.37, 3.94, 11.38], [2.71, 3.17, 13.51], [1.3, 3.92, 15.73], [2.74, 3.2, 17.69], [0.01, 6.32, 7.08], [1.37, 5.53, 9.17], [0.0, 6.31, 11.38], [1.35, 5.52, 13.5], [-0.03, 6.33, 15.73], [1.42, 5.53, 17.69], [5.47, 1.58, 7.08], [6.84, 0.8, 9.17], [5.47, 1.58, 11.38], [6.82, 0.82, 13.52], [5.45, 1.59, 15.88], [6.81, 0.73, 17.96], [4.11, 3.95, 7.08], [5.47, 3.16, 9.17], [4.1, 3.94, 11.38], [5.46, 3.16, 13.5], [4.15, 3.93, 15.69], [5.37, 3.21, 18.04], [2.74, 6.32, 7.08], [4.11, 5.53, 9.17], [2.73, 6.31, 11.38], [4.08, 5.53, 13.48], [2.73, 6.38, 15.67], [4.0, 5.49, 17.69], [2.64, 2.24, 31.28], [4.69, 3.43, 30.51], [2.64, 4.61, 29.75], [2.64, 2.24, 28.98], [4.69, 3.43, 28.21], [2.64, 4.61, 27.44], [2.64, 2.24, 26.67], [4.69, 3.43, 25.9], [2.64, 4.61, 25.13], [2.64, 2.25, 24.32], [4.68, 3.43, 23.52], [2.64, 4.62, 22.71], [2.63, 2.25, 21.97], [4.63, 3.46, 21.04], [2.58, 4.58, 20.09], [2.6, 2.09, 19.76], [6.74, 2.24, 31.28], [0.59, 3.43, 30.51], [-1.46, 4.61, 29.75], [6.74, 2.24, 28.98], [0.59, 3.43, 28.21], [-1.46, 4.61, 27.44], [6.74, 2.24, 26.67], [0.59, 3.43, 25.9], [-1.46, 4.61, 25.13], [6.74, 2.24, 24.34], [0.59, 3.43, 23.54], [-1.47, 4.61, 22.76], [6.72, 2.24, 22.02], [0.6, 3.44, 21.11], [-1.46, 4.57, 20.34], [6.74, 2.27, 19.86], [0.59, 5.79, 31.28], [2.64, 6.98, 30.51], [4.69, 1.06, 29.75], [0.59, 5.79, 28.98], [2.64, 6.98, 28.21], [4.69, 1.06, 27.44], [0.59, 5.79, 26.67], [2.64, 6.98, 25.9], [4.69, 1.06, 25.13], [0.59, 5.8, 24.32], [2.64, 6.98, 23.51], [4.69, 1.07, 22.76], [0.58, 5.8, 21.96], [2.64, 6.93, 21.01], [4.73, 1.1, 20.31], [0.39, 5.85, 19.77], [4.69, 5.79, 31.28], [-1.46, 6.98, 30.51], [0.59, 1.06, 29.75], [4.69, 5.79, 28.98], [-1.46, 6.98, 28.21], [0.59, 1.06, 27.44], [4.69, 5.79, 26.67], [-1.46, 6.98, 25.9], [0.59, 1.06, 25.13], [4.69, 5.79, 24.32], [-1.46, 6.98, 23.53], [0.57, 1.07, 22.76], [4.69, 5.81, 21.96], [-1.45, 7.01, 21.08], [0.54, 1.11, 20.32], [4.92, 5.91, 19.77]], "largest_force_eV_per_A": 0.063}, "run_times": ["structure search with the learned potential PET-MAD and D3 (118 atoms): 278 s on 16 vCPUs (AMD EPYC).", "r²SCAN+rVV10 relaxation of a slab in our DFT code, 9 runs (54 to 118 atoms): 57 to 2,213 s each on 16 vCPUs (AMD EPYC, Intel Xeon).", "r²SCAN+rVV10 single point of a slab in our DFT code, 3 runs (118 atoms): 533 to 1,338 s each on 60 vCPUs (AMD EPYC, Intel Xeon).", "r²SCAN+rVV10 single point of a slab in our DFT code, 4 runs (54 to 64 atoms): 131 to 609 s each on 16 vCPUs (AMD EPYC, Intel Xeon)."]}